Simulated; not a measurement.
{"formula": "Rb2ZrF6", "space_group": "P-3m1", "property": "core-level shift in X-ray photoemission", "of": {"line": "Zr 3d", "reference": "zirconium, in space group 194"}, "method": {"name": "r²SCAN without spin–orbit coupling, with a core electron taken out of one atom in a supercell of 54 atoms, and the valence electrons relaxed (ΔSCF). Our own script subtracts the reference crystal's result", "program": "VASP 6.6.1, with our DFT code and pydefect 0.10.1 for a charged supercell's images", "known_error": "Our only tests on halides were five lines of Cl, Br and I, whose shifts lay from 0.3 eV below rough measured ones to 1.7 above them, and in oxides with a gap most shifts were about 1 eV too high."}, "notes": ["The hole leaves the supercell charged. The screening part includes a correction of +0.98 eV for its periodic images, with the electrons' permittivity of 2.1 to 2.2 that our DFT code gives in r²SCAN.", "Counted from the valence band's top, as the known error's measurements of such crystals are too, a shift tells as much of that top as of the atom's charge. Counted from the Fermi level, as most spectra are, the line would lie higher by up to that top's real distance from the conduction band. The top is r²SCAN's, whose error differs between kinds of state, so a small shift between two crystals with unlike tops may be the functional's.", "A positive shift is a higher binding energy than the reference's. The initial-state part is from the level's depth in the ground state, and the screening part is positive where the hole is screened less well than in the reference. Satellites, vibrations and surfaces are left out.", "The level's depth is from the crystal's own cell, and the screening part from two runs of the supercell with the same settings, with the hole and without. There the hole's atom is a species of its own, and the others may have softer PAW files.", "The reference was calculated at its measured structure.", "The remaining notes are on the crystal's structure and ground state.", "The gap of a halide in r²SCAN is typically 25 to 35% too narrow, by our tests."], "values": {"binding_energy_from_the_valence_band_top_eV": 179.18, "binding_energy_shift_eV": 0.38, "initial_state_part_eV": -3.18, "screening_part_eV": 3.56, "counted_from": "the valence band's top", "reference_counted_from": "the Fermi level"}, "structure": {"cell": {"a": 6.124, "c": 4.766}, "sites": [["Rb", "2d", "1/3", "2/3", 0.3019], ["Zr", "1a", 0, 0, 0], ["F", "6i", 0.1592, 0.8408, 0.7691]], "relaxed_in": "r²SCAN", "starting_structure": "a measured one from the Crystallography Open Database"}, "ground_state": {"method": "r²SCAN", "program": "our DFT code", "energy_above_hull_meV_per_atom": 0, "magnetic_order": "none"}, "run_times": {"this_property": ["Our DFT code, r²SCAN DFPT permittivity and Born charges with their ground state (9 atoms, 80 k-points, further k-points of its own for the field's response): 11 s on 4 vCPUs (AMD EPYC).", "pydefect, image-charge correction: 2 s on 4 vCPUs (AMD EPYC).", "Its runs, timed or not, include those on its reference."]}}